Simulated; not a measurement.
{"formula": "Cd4Te3Se", "space_group": "R3m", "property": "point defect", "of": {"defect": "interstitial H"}, "method": {"name": "r²SCAN+rVV10 supercell at one k-point, searched from several starting structures in PBEsol, corrected for its size, and set against HSE06's band edges", "program": "VASP 6.6.1, with our DFT code for the band edges and the permittivity, and pydefect 0.10.1 for the correction", "known_error": "Hydrogen's levels were 0.07 eV from measured ones on average in eight semiconductors; formation energies were 0.5 eV off for Schottky and Frenkel pairs, nearly all in halides, and a like calculation of neutral oxygen vacancies was 0.8 eV off."}, "notes": ["Charges from +1 to −1 were calculated, in a supercell of 56 atoms whose images lie 12.0 Å apart. There, at one mean-value k-point, away from Γ, VASP relaxed eleven defect structures with PBEsol, and then, with r²SCAN+rVV10, the best at each charge that the defect held. A relaxation stops, often at its first step in the second functional, once it is predicted to gain under 4 meV more in the first or 8 meV in the second, and that gain is counted. One that runs out of steps may have up to 50 meV left. The size correction (after Kumagai and Oba) uses a static permittivity of 10.5 to 10.6 by axis.", "H₂ is taken as no richer than at 1000 K and 1 bar, and all else is at 0 K.", "Only its likeliest places were calculated, so a lower one may have been missed. Only the nearest neighbours are listed, so longer bonds may be left out.", "The remaining notes are on the crystal's structure and ground state.", "Without spin–orbit coupling, a narrow gap in r²SCAN+rVV10 of a compound of Sb, Te, Hg or Tl can be too wide as well as too narrow.", "With spin–orbit coupling a gap in r²SCAN+rVV10 is usually too narrow, so it needn't be nearer the real one than the gap without."], "structure": {"cell": {"a": 4.536, "c": 44.43}, "sites": [["Cd", "3a", 0, 0, 0], ["Cd", "3a", 0, 0, 0.2473], ["Cd", "3a", 0, 0, 0.4948], ["Cd", "3a", 0, 0, 0.7424], ["Te", "3a", 0, 0, 0.184], ["Te", "3a", 0, 0, 0.4315], ["Te", "3a", 0, 0, 0.9364], ["Se", "3a", 0, 0, 0.6829]], "relaxed_in": "r²SCAN+rVV10", "starting_structure": "a calculated one from the Alexandria database"}, "values": {"host_band_gap_eV": 1.19, "stable_charges": [1, -1], "transition_levels": [{"charges": "+1/-1", "above_valence_band_eV": 0.97, "below_conduction_band_eV": 0.22}], "formation_energy_with_fermi_level_at_valence_band_top_eV": {"+1": 0.99, "-1": 2.93}, "formation_energy_with_fermi_level_in_mid_gap_eV": 1.59, "growth_for_these_energies": {"favours_the_defect": "most", "chemical_potentials_from_elements_at_0_K_eV": {"H": -0.71}, "in_equilibrium_with": ["H₂ gas at 1000 K and 1 bar"]}}, "ground_state": {"method": "r²SCAN+rVV10", "program": "our DFT code", "energy_above_hull_meV_per_atom": 14, "magnetic_order": "none"}, "notes_on_the_results": {"notes": ["Aligned by the mean electrostatic potential, HSE06's valence-band top lies 0.22 eV below r²SCAN+rVV10's, and its conduction-band bottom 0.21 eV above r²SCAN+rVV10's, whose gap is 0.76 eV with the supercell's settings. These values leave out spin–orbit coupling, which narrows the ground state's gap by 0.26 eV. Unless it is said below, a deep level stays put while those edges move, so its depth changes by that edge's shift.", "The level (+1/−1) takes more than one electron at once (negative U), and there the charge 0 lies 0.21 eV higher by a hydrogen-like estimate.", "At a charge of +1, it has 1 Se at 1.49 Å, and one Cd atom has moved 0.8 Å away from it. At a charge of −1, it has 2 Cd at 1.84 to 2.15 Å.", "The remaining notes are on the crystal's structure and ground state.", "Another structure of this formula, one from the Materials Project in space group Pmm2, lies 6 meV per atom below the crystal."]}, "run_times": {"this_property": ["Our DFT code, r²SCAN single point, 2 runs (8 atoms): 11 s (49 k-points) and 16 s (128 k-points) on 4 vCPUs (AMD EPYC).", "Our DFT code, r²SCAN single point with band energies, 3 runs (8 atoms, 100 k-points): from 12 s (bands at 3 k-points) to 24 s (bands at 59 k-points) on 4 vCPUs, summing to 59 s.", "Our DFT code, HSE06 single point (8 atoms, 100 k-points): 95 s on 16 vCPUs (AMD EPYC).", "Our DFT code, r²SCAN DFPT Γ-point phonons, permittivity and Born charges with their ground state (8 atoms, 100 k-points, 675-point k-mesh for the density and further k-points of its own for the field's response): 1.9 min on 16 vCPUs (AMD EPYC).", "pydefect, finite-size charge corrections, 11 runs: 2 to 3 s each on 4 vCPUs, summing to 27 s.", "Its runs, timed or not, include those on the perfect crystal, and any on an element, but not those behind its hull of competing phases."]}}